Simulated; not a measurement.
{"formula": "KCaF3", "space_group": "Pnma", "property": "band gap under pressure", "method": {"name": "r²SCAN, from cells of slightly less and more volume with the shape and atoms relaxed, at 0 K", "program": "dft", "known_error": "In our tests of r²SCAN on nine mostly stiff crystals without moments, the gap's dE/d ln V was on average 1.0 eV from the measured one and its dE/dP 7 meV per GPa, though a soft crystal's error per GPa can be many times that."}, "notes": ["The remaining notes are on the crystal's structure and ground state.", "The gap of a halide in r²SCAN is typically 25 to 35% too narrow, by our tests."], "caution": "The crystal's structure or ground state is in some doubt; see the notes after the results.", "values": {"gap_slope_with_pressure_meV_per_GPa": 116, "gap_slope_with_log_volume_eV": -6.13, "least_direct_gap_slope_with_log_volume_eV": -6.13, "hydrostatic_bulk_modulus_GPa": 52.9}, "structure": {"cell": {"a": 6.227, "b": 8.693, "c": 6.114}, "sites": [["K", "4c", 0.0423, 0.25, 0.489], ["Ca", "4a", 0, 0, 0], ["F", "4c", 0.4718, 0.25, 0.5835], ["F", "8d", 0.2098, 0.5445, 0.7083]], "relaxed_in": "r²SCAN", "starting_structure": "a calculated one from the Materials Project"}, "ground_state": {"method": "r²SCAN", "program": "dft", "energy_above_hull_meV_per_atom": 1, "band_gap_eV": 7.66, "magnetic_order": "none"}, "notes_on_the_results": {"notes": ["With 2% less and more volume (steps of 0.02 in ln V), and the shape and atoms relaxed, the pressure changes by +1.11 and −1.01 GPa, which is a bulk modulus of 52.9 GPa. Each 1% of volume changes a by 0.30%, b by 0.36% and c by 0.34%.", "The r²SCAN gap changes by +124 meV when squeezed and by −121 meV when stretched, so dE/d ln V is −6.13 eV and dE/dP is 116.0 meV per GPa.", "The least direct gap changes by +124 meV when squeezed and by −121 meV when stretched, so its dE/d ln V is −6.13 eV and its dE/dP is 116.0 meV per GPa.", "The remaining notes are on the crystal's structure and ground state.", "The crystal's relaxation began in space group P2_1/m with 20 atoms in the primitive cell, and ended within 0.03 Å of the higher symmetry of space group Pnma.", "Learned potentials relaxed some other structures of this formula and put them higher, and DFT didn't calculate them, so one may still be lower."]}, "run_times": {"this_property": ["r²SCAN relaxation in a fixed cell, 7 runs (20 atoms, 108 k-points): from 13 s (2 steps) to 29 s (3 steps) on 16 vCPUs (AMD EPYC), summing to 2.2 min.", "r²SCAN single point with band energies, 3 runs (20 atoms, 36 k-points, bands at 54 k-points): 10 to 16 s each on 16 vCPUs (AMD EPYC), summing to 37 s.", "Together these used 45 vCPU-minutes."]}}